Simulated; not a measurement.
{"property": "capture of carriers at a defect's level", "host": "β-Ga₂O₃", "formula": "Ga2O3", "space_group": "C2/m", "defect": "Li on a site of Ga next to Li on a site of Ga", "symbol": "Li_Ga–Li_Ga", "level": "(-2/-3)", "lies_on": "site 1 of Ga's 2 kinds (4 O at a mean 1.84 Å in the crystal) and site 2 of Ga's 2 kinds (6 O at a mean 2.00 Å in the crystal)", "series": ["Capture at the levels of Li_Ga–Li_Ga in β-Ga₂O₃", "Capture at the (-2/-3) level of Li_Ga in β-Ga₂O₃, alone and with a neighbouring defect"], "method": "Every value is calculated by DFT, and not measured, in our plane-wave PAW DFT code. Each is under its method's name: the screened hybrid HSE06; DD-r²SCAN, which is r²SCAN with a share of 1/ε∞ = 0.265 of unscreened exact exchange; the middle-range hybrid HISS; or plain r²SCAN, whose gap is too narrow. The cell has 170 sites, on r²SCAN's lattice, with one mean-value k-point and smooth cutoffs centred on 510 eV (HSE06 and HISS) and 540 eV (DD-r²SCAN and r²SCAN). Each charge's start came from a search of many sites, shapes and spins in r²SCAN and HSE06, on an earlier build. HSE06 relaxed those starts. To find two states that a downhill path joins, one charge's structure is then given the other charge and relaxed. Each method relaxed both states at those spins, and followed each along the line through the minima, with closed shells kept unpolarised. Lower electronic states were searched for at both minima's structures, and not at the other points. The points take a looser SCF tolerance than the default, which moved a test's energy by under 0.2 meV. Where the carrier leaves its orbital on the defect, the difference of the two curves is extended as a straight line. Levels have Kumagai and Oba's correction (Phys. Rev. B 89, 195205), and count from that method's own band edges. The ions beyond the cell are added, as a second vibration that a point charge displaces, to the relaxation energies, Huang–Rhys factors, light, barriers and cross-sections. Cross-sections follow Alkauskas, Yan and Van de Walle (Phys. Rev. B 90, 075202), on each method's anharmonic curves. All take HSE06's electron–phonon coupling with the bands within 26 meV of the edge, uncorrected for the cell's charge, and a point charge's Sommerfeld factor at HSE06's harmonic mean mass. That analysis is by our own code. There is no spin–orbit coupling, dispersion term, vibrational entropy or narrowing of the gap by vibrations.", "lab_check": {"result": "This kind missed most of the marks that were set before it was compared with measurements. Only its levels passed. The figures are HSE06's, mostly for Si, Ge and GaN, and no gate oxide or silicon nitride was checked.", "levels": "Passed in HSE06 and DD-r²SCAN, and missed in the other two. 55 of 57 were found, and missed by 0.13 eV on average (10% of the gap), and by up to 0.67. DD-r²SCAN's missed by 0.13, HISS's by 0.18 and r²SCAN's by 0.28. Differences within a host missed by 0.14 eV, which is 90% of their mean size, though those over 0.2 eV had the right sign in 93% of pairs. The only three in oxides (Ga₂O₃ and ZnO) were all about 0.4 eV too shallow (34 to 71% of their depth). HSE06's gaps of GaN and AlN are 8% too narrow, and the other hybrids' 5 to 16% too wide. Oxides' gaps may be further off.", "relaxation_energies": "Missed. 20 were too large by 0.17 eV on average (53% of the measured mean), as an offset and not a factor, and the other hybrids' were larger still. In GaN about 0.07 eV of that comes from how the measured ones are defined. Changes within a host were good to 28%, and those over 0.1 eV had the right sign in 96% of pairs. Ten phonon energies were 37% too low, largely as they leave out the ions beyond the cell.", "light": "Missed. All 16 energies were too low, by 0.45 eV on average (17%; DD-r²SCAN's missed by 12% and HISS's by 11%) and by up to 1.3 in ZnO, though changes over 0.2 eV within a host all had the right sign. Ten widths in GaN were within 11% on average, but their order was unreliable.", "cross_sections": "Missed badly. 30 of 44 got a value. The 16 that release under three times their relaxation energy were off by a median factor of 10, and by up to 10⁵. The other 14 were off by a median factor of about 6,000, and by up to 10¹⁰ or more, nearly all too low, as were all 7 at attractive centres.", "barriers": "Missed. The cross-sections' own had a value for only 11, which missed by 0.02 eV on average, or as much as their size. Of the 16 classical barriers on the curves, 8 were under 0.1 eV, and the rest were 0.12 to 2.3 eV. So a high barrier or a small cross-section here doesn't show that the real capture is slow."}, "known_error": "A random sample, of 69 levels of 25 defects, was repeated in HSE06 in a cell about twice as large, at one k-point. In gaps over 2 eV the levels moved by 0.3% of the gap on average, the relaxation energies by 1.5% of their mean and the barriers by 5% of theirs. In narrower gaps those were 1.3%, 7% and 27%, the last mostly in a few cases. Cross-sections typically moved under twofold, but at worst by over 10⁵ (in Ge). By the later, fuller set of those repeats, about one in nine distances between the minima, and one in seven Huang–Rhys factors, moved by 10% or more. Searching 26 crossings in all coordinates changed their barriers by about 20% of their mean, and lowered 5 by over 0.1 eV. In a small cell, VASP's HSE06 repeated 172 sums of the two relaxation energies to 0.3% of their mean in the wider gaps, and to 0.5% in the narrower. In one more it ended in another electronic state, and was 55% higher. A barrier that rests on an extended curve is rough. Searching 61 defects again, with three times the random moves, found a lower state at 7 of their 183 stable charges (4%).", "definitions": "Q is the mass-weighted distance along the straight line from the higher charge's minimum (x = 0) to the lower's (x = 1). A charge's relaxation energy is its energy at the other's structure above its own minimum. Its phonon energy is from the cell's curvature along Q about that minimum, and its Huang–Rhys factor counts the phonons in its relaxation. A barrier on the curves is the least classical energy at which the two states meet, with the carrier at its band's edge. Tunnelling or a crossing off the line can make a real activation energy far lower, and a repulsive centre's field adds to it. Marcus's is (released − λ)²/4λ, for the mean relaxation energy λ, where the two are within twofold. A capture is inverted if it releases more than the final charge's relaxation energy. Light's energies are vertical ones, between the level and that band's edge. They're given where they lie in the gap and both charges keep the carrier on the defect, and don't show that it glows. A width is at half height, for a Gaussian. It takes one vibration along the line for all those in the cell, and so is narrower than they would give wherever soft and stiff ones both take part. A cross-section is for direct capture by many phonons alone, into one final structure, and is the coefficient over √(3kT/m), with the density-of-states mass. It leaves out capture through excited or hydrogen-like states, other vibrations, Auger capture and light, so a real one can be far larger. The carrier is taken to be in its band, though many oxides trap holes by themselves. A host's atom between the sites, with an empty site beside it, has sometimes just swung aside by about 1 Å, with its bonds whole. A small v is a vacancy.", "notes_with_values_in_HSE06_unless_they_name_another_method": ["In this host HSE06 traps a hole with no defect, about 0.24 eV from its band's edge. So a defect binds one only by as much as its level is deeper than that.", "Some of these results are doubtful; see the notes after them."], "band_gap_eV": {"HSE06": 4.21, "DD-r²SCAN": 5.54, "HISS": 5.39, "r²SCAN": 3.02}, "level_above_valence_band_eV": {"HSE06": 2.36, "DD-r²SCAN": 2.7, "HISS": 2.78, "r²SCAN": 1.31}, "distance_between_the_minima_u½Å": {"HSE06": 5.68, "DD-r²SCAN": 5.65, "HISS": 5.71, "r²SCAN": 5.6}, "longest_move_of_an_atom_Å": {"HSE06": 0.88, "DD-r²SCAN": 0.85, "HISS": 0.85, "r²SCAN": 0.89}, "part_of_each_relaxation_energy_from_ions_beyond_the_cell_eV": 0.3, "states": [{"charge": -2, "net_spin_μB": 0, "structure_in_HSE06": "One O lies between the sites, with 1 O at 1.48 Å, 1 Li at 1.80 Å and 1 Ga at 1.98 Å. One Li lies 0.41 Å from a 4-fold site of Ga, with 4 O at 1.78 to 1.88 Å. One Li lies on a 6-fold site of Ga, with 5 O at 1.92 to 2.27 Å. A 3-fold site of O is empty, 1.00 Å from the O, 2.18 Å from the Li and 2.15 Å from the Li.", "relaxation_energy_eV": {"HSE06": 2.56, "DD-r²SCAN": 2.93, "HISS": 3.34, "r²SCAN": 1.4}, "phonon_energy_meV": {"HSE06": 91, "DD-r²SCAN": 93, "HISS": 100, "r²SCAN": 80}, "Huang_Rhys_factor": {"HSE06": 29.0, "DD-r²SCAN": 32.0, "HISS": 34.0, "r²SCAN": 18.0}}, {"charge": -3, "net_spin_μB": 1, "structure_in_HSE06": "One Li lies on a 4-fold site of Ga, with 4 O at 1.85 to 1.95 Å. One Li lies on a 6-fold site of Ga, with 6 O at 1.98 to 2.36 Å. Those two atoms are 3.41 Å apart.", "relaxation_is_a_rough_one_from_an_extended_curve_in": "HSE06, DD-r²SCAN, HISS and r²SCAN", "relaxation_energy_eV": {"HSE06": 4.58, "DD-r²SCAN": 5.26, "HISS": 5.55, "r²SCAN": 3.87}, "phonon_energy_meV": {"HSE06": 37, "DD-r²SCAN": 39, "HISS": 40, "r²SCAN": 34}, "Huang_Rhys_factor": {"HSE06": 120.0, "DD-r²SCAN": 130.0, "HISS": 140.0, "r²SCAN": 110.0}}], "electron_capture": {"reaction": "Li_Ga–Li_Ga(-2) + e⁻ → Li_Ga–Li_Ga(-3)", "centre": "repulsive", "energy_released_eV": {"HSE06": 1.85, "DD-r²SCAN": 2.84, "HISS": 2.61, "r²SCAN": 1.71}, "barrier_rests_on_an_extended_curve_in": "r²SCAN", "barrier_on_the_curves_eV": {"r²SCAN": "0.3 to 0.5, by where the extension begins"}, "Marcus's_barrier_eV": {"HSE06": 0.21, "DD-r²SCAN": 0.1, "HISS": 0.19}, "no_cross_section": "No usable electron–phonon coupling was obtained."}, "hole_capture": {"reaction": "Li_Ga–Li_Ga(-3) + h⁺ → Li_Ga–Li_Ga(-2)", "centre": "attractive", "energy_released_eV": {"HSE06": 2.36, "DD-r²SCAN": 2.7, "HISS": 2.78, "r²SCAN": 1.31}, "barrier_on_the_curves_eV": {"HSE06": 0.03, "DD-r²SCAN": 0.04, "r²SCAN": 0.01}, "Marcus's_barrier_eV": {"HSE06": 0.1, "DD-r²SCAN": 0.12, "HISS": 0.16}, "no_cross_section": "No usable electron–phonon coupling was obtained."}, "agreement_between_methods": {"the_level_lies": {"in the gap's upper half": "HSE06 and HISS", "in the gap's lower half": "DD-r²SCAN and r²SCAN"}, "the_lower_barrier_on_the_curves_is": {"the hole's": "HSE06, DD-r²SCAN and HISS"}, "the_electron's_capture_is": {"not inverted": "HSE06, DD-r²SCAN, HISS and r²SCAN"}, "the_hole's_capture_is": {"not inverted": "HSE06, DD-r²SCAN, HISS and r²SCAN"}, "range_of_λ_among_the_hybrids_as_percent_of_its_mean": 22}, "atoms_in_HSE06": {"orbital_that_takes_the_carrier": "By Löwdin's projections at x = 0.5 and one k-point, which can make like atoms differ, it has 54% on O1 (mostly p) and 29% on O2 (mostly p), and 1% on the half of the atoms that is furthest from the defect.", "bonds_and_near_distances_that_change_most_Å_from_-2_to_-3": ["O1–O2 1.476 → 2.913", "O1–Li2 2.952 → 2.071", "O2–Ga2 2.363 → 1.833", "O7–Li2 2.028 → 2.217", "O1–Li1 1.801 → 1.949", "O4–Li1 1.807 → 1.911"], "columns": "atom | place at x = 0, in Å from the defect's middle | move to x = 1, in Å | moments at x = 0 and 1, in μB | Bader charges likewise", "nearest_atoms": ["O1 | 0.18 0.97 0.18 | -0.51 -0.53 -0.49 | 0.00 0.88 | -0.70 -0.80", "Li1 | 0.10 0.12 1.77 | 0.06 0.20 -0.20 | 0.00 0.01 | 0.88 0.89", "Li2 | 0.08 -1.40 -1.59 | -0.09 0.13 0.14 | 0.00 0.01 | 0.90 0.90", "O2 | 0.88 1.74 1.23 | 0.30 0.11 0.51 | 0.00 0.01 | -0.79 -1.37", "O3 | 1.17 -1.30 1.80 | -0.01 0.08 -0.04 | 0.00 0.01 | -1.38 -1.37", "O4 | -1.33 0.31 2.85 | 0.04 0.00 -0.04 | 0.00 0.00 | -1.38 -1.37", "O5 | 1.94 -1.21 -1.17 | -0.01 0.02 0.01 | 0.00 0.01 | -1.35 -1.34", "Ga1 | 0.09 1.93 -1.54 | -0.06 -0.08 -0.03 | 0.00 0.02 | 2.04 2.04", "O6 | -0.45 -2.83 -0.31 | -0.02 0.00 0.01 | 0.00 0.00 | -1.37 -1.37", "O7 | 0.15 -2.86 -2.98 | -0.01 0.00 0.01 | 0.00 0.00 | -1.36 -1.36", "O8 | -1.92 -1.19 -2.25 | -0.03 0.00 -0.04 | 0.00 0.00 | -1.37 -1.36", "O9 | 0.17 0.46 -2.89 | -0.02 0.03 -0.12 | 0.00 0.00 | -1.35 -1.35", "Ga2 | 3.11 1.80 2.00 | -0.12 0.04 0.01 | 0.00 0.00 | 2.02 2.03"]}, "curves_in_HSE06": {"columns": "x | Q in u½Å | the cell's energy in eV above its own minimum, of Li_Ga–Li_Ga(-2) | of Li_Ga–Li_Ga(-3). Brackets mark a point that the curve leaves out, as one charge's electrons are changing their state there or before it, and a dash one that wasn't obtained.", "points": ["-0.24 | -1.34 | 2.671 | (5.786)", "-0.19 | -1.06 | 1.454 | (4.571)", "-0.13 | -0.76 | 0.626 | (3.746)", "-0.10 | -0.55 | 0.297 | (3.418)", "0.00 | 0.00 | 0.000 | (3.123)", "0.12 | 0.71 | 0.273 | 3.031", "0.25 | 1.42 | 0.810 | 1.986", "0.38 | 2.13 | 1.371 | 1.284", "0.50 | 2.84 | 1.831 | 0.822", "0.62 | 3.55 | 2.059 | 0.502", "0.75 | 4.26 | 2.143 | 0.265", "0.88 | 4.97 | 2.185 | 0.078", "1.00 | 5.68 | 2.260 | 0.000", "1.17 | 6.65 | 2.518 | 0.176", "1.31 | 7.46 | 2.948 | 0.622", "1.46 | 8.29 | 3.679 | 1.422", "1.61 | 9.12 | (4.785) | 2.610"]}, "host_crystal": {"primitive_cell_Å": ["0.0000 3.0398 0.0000", "-1.3888 0.0000 5.6410", "6.1283 -1.5199 0.0022"], "supercell_matrix": [[-2, -2, -1], [-4, 1, 0], [1, -1, -2]], "nearest_image_Å": 12.6, "means_over_directions_in_r²SCAN": {"optical_permittivity": 3.78, "static_permittivity": 11.0, "mean_longitudinal_optical_phonon_meV": 80}, "masses_of_one_band_and_valley_in_HSE06": {"electron": {"density_of_states": 0.27, "harmonic_mean": 0.27}, "hole": {"density_of_states": 3.7, "harmonic_mean": 3.6}}}, "notes_on_the_results": {"notes_with_values_in_HSE06_unless_they_name_another_method": ["In r²SCAN the search's lowest Li_Ga–Li_Ga(-2) had a net spin of 2 μB, but that method's values here are at HSE06's spin.", "At the other charge's structure Li_Ga–Li_Ga(-2) has a lower electronic state than the one whose values are given: by 1.19 eV in HSE06 (net spin 2 μB), 1.75 eV in DD-r²SCAN (net spin 2 μB), 1.81 eV in HISS (net spin 2 μB) and 0.80 eV in r²SCAN (net spin 2 μB).", "In the search for starts this pair at -3 lay above its separated parts at every Fermi level, so there it isn't bound, and would last only while they can't move.", "When the search's Li_Ga–Li_Ga(-2), which is 0.20 eV above the lowest, was given an electron, it relaxed to a state 0.46 eV above the lowest Li_Ga–Li_Ga(-3), which lies on site 1 of Ga's 2 kinds (4 O at a mean 1.84 Å in the crystal) and site 2 of Ga's 2 kinds (6 O at a mean 2.00 Å in the crystal).", "In HSE06, DD-r²SCAN, HISS and r²SCAN an atom moves by over 0.6 Å, so one straight vibration describes the change only roughly."]}, "run_times": ["HSE06 relaxation and search for lower electronic states in our DFT code, 4 runs (170 atoms): 28 to 42 s each on one H100.", "HSE06 in our DFT code: both charges' relaxations, the points of both curves, and the searches for lower electronic states (170 atoms): 360 s on one H100.", "HSE06 relaxation of the perfect supercell, and band edges in the primitive cell, in our DFT code (170 atoms): 19 s on one H200.", "DD-r²SCAN in our DFT code: both charges' relaxations, the points of both curves, and the searches for lower electronic states (170 atoms): 430 s on one H100.", "DD-r²SCAN relaxation of the perfect supercell, and band edges in the primitive cell, in our DFT code (170 atoms): 17 s on one H200.", "HISS in our DFT code: both charges' relaxations, the points of both curves, and the searches for lower electronic states (170 atoms): 393 s on one H100.", "HISS relaxation of the perfect supercell, and band edges in the primitive cell, in our DFT code (170 atoms): 51 s on one H200.", "r²SCAN in our DFT code: both charges' relaxations, the points of both curves, and the searches for lower electronic states (170 atoms): 1,403 s on 32 vCPUs (Intel Xeon 6975P-C).", "r²SCAN relaxation of the perfect supercell, and band edges in the primitive cell, in our DFT code (170 atoms): 20 s on 32 vCPUs (AMD EPYC)."]}